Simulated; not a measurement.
{"formula": "Cu2Al2TeSe3", "space_group": "C2", "property": "point defect", "of": {"defect": "Se on Te's site"}, "method": {"name": "r²SCAN supercell at one k-point, searched from several starting structures in PBEsol, corrected for its size, and set against HSE06's band edges", "program": "VASP 6.6.1, with our DFT code for the band edges and the permittivity, and pydefect 0.10.1 for the correction", "known_error": "This sort of defect wasn't checked systematically, but donors' levels deeper than 0.1 eV were 0.4 eV from measured ones on average, and anion vacancies' 0.6 eV; formation energies were 0.5 eV off for Schottky and Frenkel pairs, nearly all in halides, and a like calculation of neutral oxygen vacancies was 0.8 eV off."}, "notes": ["Charges from +2 to −2 were calculated, in a supercell of 48 atoms whose images lie 10.7 Å apart. There, at one mean-value k-point, away from Γ, VASP relaxed 17 defect structures with PBEsol, and then, with r²SCAN, the best at each charge that the defect held. A relaxation stops, often at its first step in the second functional, once it is predicted to gain under 4 meV more in the first or 8 meV in the second, and that gain is counted. One that runs out of steps may have up to 50 meV left. The size correction (after Kumagai and Oba) uses a static permittivity of 9.1 to 9.6 by axis.", "An electron that might trap itself beside it wasn't sought. Only the nearest neighbours are listed, so longer bonds may be left out.", "The remaining notes are on the crystal's structure and ground state.", "r²SCAN puts Cu's and Ag's filled d levels too high, so such a compound's gap is typically 0.6 to 1.1 eV too narrow, and can close."], "structure": {"cell": {"a": 12.59, "b": 5.707, "c": 5.71, "beta": 116.33}, "sites": [["Cu", "4c", 0.1308, 0, 0.8678], ["Al", "4c", 0.1294, 0.5241, 0.3908], ["Te", "2a", 0, 0.2559, 0], ["Se", "2b", 0, 0.7636, 0.5], ["Se", "4c", 0.25, 0.2647, 0.746]], "relaxed_in": "r²SCAN", "starting_structure": "a calculated one from the Open Quantum Materials Database"}, "values": {"host_band_gap_eV": 2.09, "stable_charges": [0], "transition_levels": [], "formation_energy_with_fermi_level_at_valence_band_top_eV": {"0": -0.05, "-1": 2.66, "-2": 4.56}, "formation_energy_with_fermi_level_in_mid_gap_eV": -0.05, "growth_for_these_energies": {"favours_the_defect": "most", "chemical_potentials_from_elements_at_0_K_eV": {"Se": -0.7, "Te": -0.04}, "in_equilibrium_with": ["the phases into which the crystal would decompose, in its place", "solid CuAlSe₂ from the Materials Project", "solid CuAlTe₂ from the Materials Project"]}}, "ground_state": {"method": "r²SCAN", "program": "our DFT code", "energy_above_hull_meV_per_atom": 16, "magnetic_order": "none"}, "notes_on_the_results": {"notes": ["Aligned by the mean electrostatic potential, HSE06's valence-band top lies 0.64 eV below r²SCAN's, and its conduction-band bottom 0.06 eV above r²SCAN's, whose gap is 1.38 eV with the supercell's settings. These values leave out spin–orbit coupling, which narrows the ground state's gap by 0.04 eV. Unless it is said below, a deep level stays put while those edges move, so its depth changes by that edge's shift.", "The defect is neutral at every Fermi level, with no level in the gap. No negative state was found to be stable in the gap (though the crossing (0/−2) lies only 0.22 eV inside the conduction band).", "At a charge of 0, it has 2 Al at 2.43 Å and 2 Cu at 2.45 Å, where Te had 2 Cu at 2.55 Å and 2 Al at 2.60 Å.", "At a charge of −2 it or the atoms near it can rearrange, but the best such structure that was found misses being stable by 0.43 eV where it comes nearest: it has 2 Al at 2.39 Å and 1 Cu at 2.42 Å, where Te had 2 Cu at 2.55 Å and 2 Al at 2.60 Å (of which 1 Cu is now 3.86 Å away), and one Cu atom has moved 1.3 Å away from the defect's site.", "These energies put the crystal 16 meV per atom above its competing phases of other formulas, which is within the functional's error, so it is taken as level with them, which narrows the chemical potentials' range or fixes them.", "When neutral it costs about nothing, so it mixes freely with the host."]}, "run_times": {"this_property": ["Our DFT code, r²SCAN single point (8 atoms, 48 k-points): 7 s on 4 vCPUs (Intel Xeon 6975P-C).", "Our DFT code, HSE06 single point with band energies (8 atoms, 75 k-points, bands at 2 k-points): 97 s on 16 vCPUs (AMD EPYC).", "Our DFT code, r²SCAN single point with band energies (8 atoms, 5×5×5 k-mesh, bands at 4 k-points): 20 s on 4 vCPUs (AMD EPYC).", "Our DFT code, r²SCAN DFPT Γ-point phonons, permittivity and Born charges with their ground state (8 atoms, 128 k-points, further k-points of its own for the field's response): 79 s on 16 vCPUs (AMD EPYC).", "pydefect, finite-size charge corrections, 15 runs: 2 to 3 s each on 4 vCPUs (AMD EPYC), summing to 36 s.", "Its runs, timed or not, include those on the perfect crystal, and any on an element, but not those behind its hull of competing phases."]}}